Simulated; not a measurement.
{"formula": "TaFe4Ga", "space_group": "F-43m", "property": "magnetocrystalline anisotropy and orbital moments", "method": {"name": "r²SCAN with spin–orbit coupling, by second variation with a local stand-in for r²SCAN's exchange–correlation kernel in the spins' response", "program": "dft", "known_error": "We haven't tested its orbital moments against measurements."}, "notes": ["Orbital moments are means over a site's atoms, within atomic spheres, in second variation, and positive where parallel to the atom's spin.", "The finest k-mesh has 512 points, with 55 empty bands and a smearing of 0.1 eV.", "The remaining notes are on the crystal's structure and ground state.", "r²SCAN puts the magnetic metals Cr, Fe and Co too low in energy beside many of their compounds, so one that has been made can seem unstable, most of all where that element is among its competing phases.", "The magnetic orders were compared without spin–orbit coupling, which is strong on Ta, and can change which is lowest.", "r²SCAN can give a metal moments that are too large, or that the real one lacks, and can choose the wrong order."], "values": {"anisotropy_constant_MJ_per_m3": null, "spin_magnetisation_T": 1.16, "orbital_moments_μB": {"spins along a": {"Ta": -0.051, "Fe": 0.053}}}, "structure": {"cell": {"a": 6.768}, "sites": [["Ta", "4a", 0, 0, 0], ["Fe", "16e", 0.6246, 0.6246, 0.6246], ["Ga", "4c", 0.25, 0.25, 0.25]], "relaxed_in": "r²SCAN", "starting_structure": "a calculated one from the Alexandria database"}, "ground_state": {"method": "r²SCAN", "program": "dft", "energy_above_hull_meV_per_atom": 93, "magnetic_order": "ferrimagnetic"}, "notes_on_the_results": {"notes": ["Spin–orbit coupling is added to the collinear state by second variation. In r²SCAN the spin moments within atomic spheres are Ta −0.77, Fe 2.33, Ga −0.08 μB.", "The crystal and its order are cubic, so to second order in the coupling no direction is favoured. The fourth-order constant that is left isn't calculated. In a metal it is usually some hundredths of a MJ/m³, but can be much more where an atom has a large orbital moment."]}, "run_times": {"this_property": ["r²SCAN single point with force-theorem magnetic anisotropy (6 atoms, 8×8×8 k-mesh, spin-polarised): 37 s on 4 vCPUs (AMD EPYC)."]}}